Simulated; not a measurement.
{"formula": "Sc6Mg5In", "space_group": "Cmmm", "property": "magnetic ground state among collinear orders", "method": {"name": "r²SCAN", "program": "dft", "known_error": "On metals with no moment on V to Ni or in an f shell in our tests, it told rightly whether a magnet has a net moment or is an antiferromagnet in 4 of 7, gave moments to 7 of 18 that have no magnetic order, and made weak magnets' moments several times too large. Its competing phases and elements may have used any of our builds. Put on one zero, their energies agreed within 0.13 meV per atom in nine of ten, but about one magnetic run in fifty ended in another state."}, "notes": ["The moments are spins alone, and a site's is that within a sphere whose radius is about 0.4 of its atom's shortest bond.", "A label such as Sc1 counts that element's sites, in the structure's order."], "caution": "Some of these results are doubtful; see the notes after them.", "values": {"magnetic_order": "antiferromagnetic", "kind_of_order_is_decided_in_this_method": false, "net_moment_μB_per_formula_unit": 0.0, "site_moments_μB": {"Sc1": [0.16, -0.16], "Sc2": [0.21, -0.21]}, "list_of_orders": [{"order": "spins opposed in none of the Sc1–Sc1 pairs at 3.57 Å and all at 5.07 Å (0.2 μB on only 1/3 of the Sc)", "energy_meV_per_magnetic_atom": -1.4}, {"order": "spins opposed in all of the Sc2–Sc2 pairs at 3.56 Å, half of the Sc1–Sc1 pairs at 3.57 Å, half of the Sc1–Sc2 pairs at 3.59 Å, half of the Sc2–Sc2 pairs at 3.59 Å and all of the Sc1–Sc1 pairs at 5.07 Å (0.2 μB on only 1/3 of the Sc)", "energy_meV_per_magnetic_atom": -0.6}, {"order": "another order (0.2 μB on only 1/3 of the Sc)", "energy_meV_per_magnetic_atom": -0.1}, {"order": "parallel spins (0.2 μB on only 1/3 of the Sc)", "energy_meV_per_magnetic_atom": 0}]}, "structure": {"cell": {"a": 5.082, "b": 15.257, "c": 7.111}, "sites": [["Sc", "4k", 0, 0, 0.2497], ["Sc", "8n", 0, 0.3337, 0.2498], ["Mg", "2b", 0.5, 0, 0], ["Mg", "4i", 0, 0.1665, 0], ["Mg", "4j", 0, 0.1698, 0.5], ["In", "2c", 0.5, 0, 0.5]], "relaxed_in": "r²SCAN", "starting_structure": "a calculated one from the Alexandria database"}, "ground_state": {"method": "r²SCAN", "program": "dft", "energy_above_hull_meV_per_atom": 3}, "notes_on_the_results": {"notes": ["By their coarse meshes of k-points, the list's energies can be several meV off.", "The magnetic order is undecided, since the lowest states are too close to rank with confidence. One of them has a net moment of 1.3 μB per formula unit, and the values are for another. Spins are parallel out to 3.56 Å, and opposed in half of the Sc1–Sc2 pairs at 3.59 Å and in half of the Sc2–Sc2 pairs at 3.60 Å. The spins form alternating (110) layers, 1.6 Å apart. DFT often gives a metal weak moments that the real one lacks, so this one's may not be real.", "This is the lowest state found from 13 collinear starts. The list's distances and energies, per Sc, are from rougher runs with fewer k-points, on the structure relaxed from parallel spins. The order that ends lowest has none of Sc2–Sc2 at 3.56 Å, none of Sc1–Sc1 at 3.57 Å, half of Sc1–Sc2 at 3.59 Å, half of Sc2–Sc2 at 3.59 Å and all of Sc1–Sc1 at 5.07 Å opposed. With the two compared states relaxed and with the full k-points, this state lies 2.1 meV per Sc below parallel spins. The list leaves out further states, from +0.2 up.", "In its magnetic order, a distortion strains the crystal by up to 1.0% and shifts atoms by up to 0.01 Å, which is averaged out in the structure that is given."]}}